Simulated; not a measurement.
{"formula": "AgCrF6", "space_group": "P-1", "property": "electric field gradients and quadrupole couplings", "method": {"name": "r²SCAN+U (U = 1 eV on Cr)", "program": "dft", "known_error": "In our tests on 74 crystals, none a known magnet or with a U, 83 quadrupole couplings lay typically 10% from the measured ones, but small ones can be far off, and in four salts with nearly degenerate d orbitals Fe's Mössbauer splittings were mostly 1.6 to 3 times too large."}, "notes": ["The gradients are for atoms at rest. Vzz is the tensor's principal value of largest size. A coupling is the size of eQVzz/h, for the isotope's tabulated quadrupole moment Q (Stone, IAEA, INDC(NDS)-0833, 2021). A site's number counts its element's sites in the structure's order.", "The gradients are those of the magnetic state, whose order, uneven filling of the orbitals or slight distortion can give a site a gradient or an asymmetry that the structure's symmetry forbids. Where it makes a site's atoms differ, the largest is given. An NQR line leaves out the hyperfine field of that order, which would split it.", "The remaining notes are on the crystal's structure and ground state.", "r²SCAN+U can choose the wrong magnetic order, or give one to a crystal that really has none."], "caution": "Some of these results are doubtful; see the notes after them.", "structure": {"cell": {"a": 4.903, "b": 5.095, "c": 5.399, "alpha": 64.86, "beta": 88.52, "gamma": 60.37}, "sites": [["Ag", "1a", 0, 0, 0], ["Cr", "1f", 0.5, 0, 0.5], ["F", "2i", 0.1278, 0.1432, 0.2808], ["F", "2i", 0.2645, 0.1644, 0.7346], ["F", "2i", 0.4522, 0.4058, 0.287]], "relaxed_in": "r²SCAN+U (U = 1 eV on Cr)", "starting_structure": "a calculated one, made by putting other elements into a structure from the Materials Project or the Crystallography Open Database and relaxing it with the learned potential PET-OMat"}, "values": {"sites": {"Ag": {"Vzz_1e21_V_per_m2": -18.4, "asymmetry": 0.36}, "Cr": {"Vzz_1e21_V_per_m2": -7.79, "asymmetry": 0.85, "Vzz_axis": "towards a neighbouring F", "isotope": "53Cr", "quadrupole_coupling_size_MHz": 28.3, "highest_NQR_line_MHz": 15.7}, "F1": {"Vzz_1e21_V_per_m2": 12.2, "asymmetry": 0.31}, "F2": {"Vzz_1e21_V_per_m2": 13.3, "asymmetry": 0.63}, "F3": {"Vzz_1e21_V_per_m2": 9.47, "asymmetry": 0.91}}}, "ground_state": {"method": "r²SCAN+U", "program": "dft", "energy_above_hull_meV_per_atom": 0, "magnetic_order": "ferrimagnetic"}, "notes_on_the_results": {"notes": ["By Löwdin's projections, Cr's d orbitals hold 3.93 electrons, and dxy + dx²−y² − (dxz + dyz)/2 − dz² is −0.47, with z along the axis of Vzz. These counts move charge from anions to cations, so they compare only between sites with like neighbours, and to about 0.03 electron. A positive imbalance makes Vzz more positive, but uneven p orbitals, which aren't counted, often outweigh it.", "Where the asymmetry is near 1, Vzz's sign and axis say little.", "The remaining notes are on the crystal's structure and ground state.", "The electrons with a U may settle in several states, and this is the lowest that a search found in this cell.", "The crystal has moments on Ag, which has no U, and in our tests on such compounds the gap in r²SCAN+U was typically a third of HSE06's."]}, "run_times": {"this_property": ["r²SCAN+U single point with electric field gradients (8 atoms, 384 k-points, spin-polarised): 25 s on 16 vCPUs (AMD EPYC).", "r²SCAN+U single point (8 atoms, 384 k-points, spin-polarised): 28 s on 16 vCPUs (AMD EPYC).", "Together these used 14 vCPU-minutes."]}}